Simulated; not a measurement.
{"formula": "RhSb2", "space_group": "P2_1/c", "property": "point defect", "of": {"defect": "N on Sb's site", "site": ["Sb", "4e", 0.1552, 0.1378, 0.8252]}, "method": {"name": "HSE06 supercell at one k-point, with the atoms held where r²SCAN left them after a search in PBEsol, and corrected for its size", "program": "VASP 6.6.1, with our DFT code for the band gap and the permittivities, and pydefect 0.10.1 for the correction", "known_error": "This sort of defect wasn't checked systematically, but donors' levels deeper than 0.1 eV were 0.3 eV from measured ones on average, and anion vacancies' 0.5 eV; those tests had no host whose gap r²SCAN closes."}, "notes": ["An electron that might trap itself beside it wasn't sought. Only the nearest neighbours are listed, so longer bonds may be left out."], "caution": "Some of these results are doubtful; see the notes after them.", "values": {"host_band_gap_eV": 0.12, "stable_charges": [0], "transition_levels": []}, "structure": {"cell": {"a": 6.661, "b": 6.606, "c": 6.738, "beta": 116.21}, "sites": [["Rh", "4e", 0.2288, -0.0001, 0.2133], ["Sb", "4e", 0.1552, 0.1378, 0.8252], ["Sb", "4e", 0.349, 0.6357, 0.1274]], "relaxed_in": "r²SCAN", "starting_structure": "a measured one from the Crystallography Open Database"}, "ground_state": {"method": "r²SCAN", "program": "our DFT code", "energy_above_hull_meV_per_atom": 0, "magnetic_order": "none"}, "notes_on_the_results": {"notes": ["Charges from +2 to −2 were calculated, in a supercell of 48 atoms whose images lie 9.7 Å apart. There, at one mean-value k-point, away from Γ, VASP relaxed 17 defect structures with PBEsol, and then, with r²SCAN, the best at each charge that the defect held. A relaxation stops, often at its first step in the second functional, once it is predicted to gain under 4 meV more in the first or 8 meV in the second, and that gain is counted. One that runs out of steps may have up to 50 meV left. The size correction (after Kumagai and Oba) uses a static permittivity of 32 to 35 by axis, from our DFT code's perturbation theory with r²SCAN. That functional gives this crystal a direct gap of only 0.18 eV, so the permittivity is a rough one, from a coarse k-mesh that avoids the points of high symmetry. Of two sites it is on the one that is lowest at a charge of 0, by 0.74 eV in PBEsol. Its other charges were started only there, and on another site its levels may differ.", "VASP then ran HSE06 on two of the defect's structures and on the perfect cell, with the atoms held. Those are the states that were stable in r²SCAN or might become so, and the hybrid hasn't tested any other charge. The valence-band top is the perfect cell's highest level, moved by r²SCAN's step from its k-point to the true top, and the gap of 0.1 eV is HSE06's by our DFT code. Spin–orbit coupling is left out, and may narrow that gap by up to a few tenths of an eV.", "The defect is neutral at every Fermi level, with no level found in the gap. No positive state was found to be stable in the gap. No negative state was found to be stable in the gap (though the crossing (0/−2) lies only 0.08 eV inside the conduction band).", "Counting from the valence-band top, the study from r²SCAN's energies, in the same gap, has no level in the gap.", "At a charge of 0, it has 2 Rh at 2.06 to 2.11 Å and 1 Sb at 2.36 Å, where Sb had 3 Rh at 2.61 Å and 1 Sb at 2.87 Å (of which 1 Rh is now 3.12 Å away), and lies 0.4 Å off the site.", "The remaining notes are on the crystal's structure and ground state.", "In r²SCAN, a gap as narrow as this crystal's is often half the real one, or less."]}, "run_times": {"this_property": ["Our DFT code, r²SCAN single point, 2 runs (12 atoms): 11 s (32 k-points) and 26 s (144 k-points) on 4 vCPUs (AMD EPYC).", "Our DFT code, r²SCAN single point with band energies, 2 runs (12 atoms, 96 k-points): 9 s (bands at 56 k-points) and 18 s (bands at 155 k-points) on 16 vCPUs (AMD EPYC).", "Our DFT code, r²SCAN single point with band energies, 3 runs (12 atoms): from 13 s (72 k-points, bands at 4 k-points) to 20 s (96 k-points, bands at 20 k-points) on 4 vCPUs (AMD EPYC), summing to 51 s.", "Our DFT code, HSE06 single point with band energies, 3 runs (12 atoms, 64 k-points): from 4.1 min (bands at 5 k-points) to 5.5 min (bands at 7 k-points) on 16 vCPUs (AMD EPYC), summing to 14 min.", "Our DFT code, r²SCAN DFPT permittivity and Born charges with their ground state (12 atoms, 36 k-points): 4.1 min on 16 vCPUs (AMD EPYC).", "Our DFT code, r²SCAN DFPT Γ-point phonons with their ground state (12 atoms, 36 k-points): 15 min on 16 vCPUs (AMD EPYC).", "pydefect, finite-size charge corrections, 15 runs: 2 to 5 s each on 4 vCPUs, summing to 40 s.", "Its runs, timed or not, include those on the perfect crystal, and the semilocal search for the defect's structures."]}}